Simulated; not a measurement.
{"formula": "CsPbNpO6", "space_group": "Imma", "property": "spin–orbit splittings at the band edges", "method": {"name": "r²SCAN with spin–orbit coupling", "program": "dft", "known_error": "In our tests on 11 semiconductors with no atom heavier than tellurium, r²SCAN's split-off energies were typically 5% under the measured ones (in Carrier and Wei, arXiv:cond-mat/0403409), while its gaps are usually too narrow, and its spin splittings have had only one test against measurement (Sakano et al., arXiv:1205.3005)."}, "notes": ["The bands, and so the gap, were made self-consistent with spin–orbit coupling, with no atom moved.", "The crystal has an inversion, which with time reversal keeps every level twofold, so no band's spins are split.", "Coordinates of k are in the reciprocal axes of the conventional cell.", "The remaining notes are on the crystal's structure and ground state.", "The ground state's two gaps alone don't show whether spin–orbit coupling has inverted the bands.", "Where empty 5f levels set the gap, that in r²SCAN can be far narrower than a hybrid functional's, and we haven't tested it against measurement.", "With spin–orbit coupling a gap in r²SCAN is usually too narrow, unless the bands are inverted, so it needn't be nearer the real one than the gap without."], "structure": {"cell": {"a": 7.471, "b": 8.057, "c": 11.13}, "sites": [["Cs", "4e", 0, 0.25, 0.6129], ["Pb", "4c", 0.25, 0.25, 0.25], ["Np", "4a", 0, 0, 0], ["O", "4e", 0, 0.25, 0.3315], ["O", "4e", 0, 0.25, 0.9455], ["O", "16j", 0.185, 0.0512, 0.1184]], "relaxed_in": "r²SCAN", "starting_structure": "a calculated one from the Alexandria database"}, "values": {"r²SCAN_gap_without_the_coupling_eV": 1.24, "r²SCAN_gap_with_the_coupling_eV": 0.85, "valence_top_at": "zone-boundary point k = (0, 0, 1)", "conduction_bottom_at": "Γ", "valence_spin_splitting_meV": 0, "valence_spin_splitting_coefficient_α_eV_Å": 0, "conduction_spin_splitting_meV": 0, "conduction_spin_splitting_coefficient_α_eV_Å": 0}, "ground_state": {"method": "r²SCAN", "program": "dft", "energy_above_hull_meV_per_atom": 72, "magnetic_order": "none"}, "notes_on_the_results": {"notes": ["Without the coupling, the valence edge at the zone-boundary point k = (0, 0, 1) has three levels within 375 meV. With it, the second pair of levels there lies 158 meV lower than the first, and the third 456 meV lower. The closest fit to one threefold level has a split-off energy of 222 meV. That doesn't count as a value, since levels so far apart may be unrelated, and fit by chance.", "Without the coupling, the conduction edge isn't a threefold level that lies clear of the other bands, so it gets no split-off energy."]}, "run_times": {"this_property": ["r²SCAN+SOC single point with band energies (18 atoms, 3×3×3 k-mesh, with a search for the band edges over many further k-points): 3.7 min on 16 vCPUs (Intel Xeon)."]}}